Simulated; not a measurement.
{"step": "Si–Si + H₂O → Si–OH + H–Si", "site": "a vacancy of O", "place": "0.3 Å into the Si from interface 1, the upper (001) face of Si under SiO₂", "stack": "HfO₂/SiO₂ on Si(001)", "series": ["the reactions of one O vacancy (at O99, a vacancy of O) in a stack of HfO₂/SiO₂ on Si(001), by the reagent", "Si–Si + H₂O → Si–OH + H–Si, at the vacancy that O99 leaves in a stack of HfO₂/SiO₂ on Si(001), and in stacks of the same bonding, by the channel's share of Ge"], "model": "The clean cell has 289 atoms and is 10.9 × 10.9 Å in the plane. It repeats 16 Å of Si, 6 Å of amorphous SiO₂, 10 Å of amorphous HfO₂ and 6 Å of amorphous SiO₂, with no vacuum. The cell is a periodic stack of 16 Å of Si(001), at its own r²SCAN lattice in the plane, and 10 Å of amorphous HfO₂, of about 9.5 g/cm³, with 6 Å of amorphous SiO₂ between them on each side. The channel's two faces have 24 Si–O and 4 Si–H bonds, and 2 Si–Si between their own atoms. The film has just enough oxygen to close every shell. The learned potentials NEP89 and PET-MAD melted the film and cooled it over about 160 ps, with restraints that kept the faces' chosen bonds, the layers and a small dipole, and kept it from crystallising. It was chosen from several such quenches for a clean gap and a weak field in the channel, in r²SCAN. r²SCAN made and undid 24 defects in it, to let it settle, and relaxed its atoms and its period. A real interface has many local structures, and this is only one model.", "method": "Plane-wave PAW DFT in our DFT code, with waves that fade out about a cutoff of 510 eV and end at 561, the one k-point (¼, ¼, ¼) and 0.01 eV of Gaussian smearing. A model of springs sketched routes for this step, with its possible partners and the sides from which they meet. PET-MAD and another learned potential followed those, and proposed 8 routes. The meta-GGA r²SCAN took a single point at each one's top, and relaxed the ends of the lowest 5, with all atoms free in a fixed lattice. It ran a climbing-image nudged elastic band of five inner images on 2 of them, and the one with about the lowest top is given, with a preference for the named bonds and for low ends. The screened hybrid HSE06 then relaxed that route's ends and band again. The values in the double range-separated hybrid HISS are single points on HSE06's structures. The values in r²SCAN+rVV10 and the GGA RPBE are single points on r²SCAN's structures. The periodic images of each stage's fitted dipole are removed by this study's own model of layered dielectrics. Every functional's start, top and end were solved with a search for lower electronic states. This is one step at one site of one model, and another mechanism can be lower. The energies have no vibrations, tunnelling or temperature.", "known_errors": "Against 10 measured activation energies of H₂'s reaction with dangling bonds and of the H's loss, with zero-point terms, HSE06 was 0.35 eV off on average (16% of their size). That missed our marks, but beat predicting no change between like cases. The others' mean misses were: HISS 0.36 eV (17%), r²SCAN 0.39 eV (18%). At the Si and Ge of a channel, its barriers counted from H₂ in the gas were on average 0.33 eV too low (21%), and its energies to free an H atom 0.48 eV too high (18%). Some of the measured barriers count from H₂ dissolved in the oxide, which could move that first error by 0.1 eV (6%) either way. Those are all in Si, SiGe, SiC or SiO₂, and no other material's, passivant's or step's energy was checked. In 162 cases drawn at random, a wider search from another seed found a top over 0.1 eV lower in r²SCAN for 11, by up to 1.05 eV (65% of its barrier). In 124 cases, VASP's r²SCAN barrier on the same structures differed by 0.01 eV on average (0.9%). A site alone was relaxed once from the clean stack's structure, with no search for lower forms. ", "notes": ["In HSE06 the molecule starts bonded to Hf140, 1.45 eV under the separated parts, so the barrier from the start includes freeing it from there."], "conventions": "The reaction energy is the end's less the start's. Each is this route's own local minimum, with the reactants or the products side by side, and their lowest form can lie well under it. Atoms keep their numbers in the clean stack, but for added ones and the site's own H, which follow those, and z runs across the layers. Each near atom is given in one periodic image, so a bond may cross the cell's edge. An IAO charge is an atom's charge in our DFT code's intrinsic atomic orbitals.", "bonds_in_HSE06": {"broken": ["Si95–Si96", "Hf140–O290", "O290–H292"], "formed": ["Si95–H292", "Si96–O290"]}, "barrier_eV": {"HSE06": 3.32, "HISS": 3.54, "r²SCAN": 3.22, "r²SCAN+rVV10": 3.23, "RPBE": 3.1}, "reverse_barrier_eV": {"HSE06": 1.64, "HISS": 1.85, "r²SCAN": 1.62, "r²SCAN+rVV10": 1.61, "RPBE": 1.42}, "reaction_energy_eV": {"HSE06": 1.68, "HISS": 1.69, "r²SCAN": 1.6, "r²SCAN+rVV10": 1.62, "RPBE": 1.68}, "eV over the neutral site alone and H₂O in the gas": {"start": {"HSE06": -1.45, "HISS": -1.57, "r²SCAN": -1.64, "r²SCAN+rVV10": -1.84, "RPBE": -0.96}, "top": {"HSE06": 1.87, "HISS": 1.97, "r²SCAN": 1.58, "r²SCAN+rVV10": 1.39, "RPBE": 2.14}, "end": {"HSE06": 0.23, "HISS": 0.12, "r²SCAN": -0.04, "r²SCAN+rVV10": -0.21, "RPBE": 0.72}}, "agreement_of_the_functionals": {"spread_of_the_barrier": "0.44 eV, or 13% of HSE06's barrier", "all_give_the_reaction_energy_one_sign": true}, "paths": {"HSE06": {"distance_along_it_angstrom": [0.0, 1.11, 2.31, 3.96, 5.38, 6.58, 7.64], "uncorrected_energy_eV": [0.0, 0.19, 0.85, 1.61, 3.31, 1.78, 1.67], "lengths_angstrom": {"Si95–Si96": [2.49, 2.49, 2.49, 2.54, 2.98, 3.3, 3.34], "Si95–H292": [4.06, 3.53, 2.96, 2.43, 1.76, 1.54, 1.52], "Si96–O290": [4.71, 4.28, 3.72, 2.6, 1.88, 1.68, 1.67], "Hf140–O290": [2.17, 2.25, 2.86, 4.22, 4.63, 4.65, 4.82], "O290–H292": [0.99, 0.97, 0.97, 0.96, 1.27, 2.27, 2.3]}}, "r²SCAN": {"distance_along_it_angstrom": [0.0, 1.26, 2.68, 4.08, 5.29, 6.62, 7.35], "uncorrected_energy_eV": [0.0, 0.25, 1.09, 1.8, 3.21, 1.62, 1.59], "lengths_angstrom": {"Si95–Si96": [2.49, 2.49, 2.5, 2.58, 2.98, 3.28, 3.29], "Si95–H292": [4.04, 3.41, 2.78, 2.31, 1.76, 1.55, 1.54], "Si96–O290": [4.68, 4.18, 3.49, 2.61, 1.91, 1.69, 1.68], "Hf140–O290": [2.17, 2.29, 3.26, 4.21, 4.61, 4.68, 4.79], "O290–H292": [1.0, 0.97, 0.97, 0.96, 1.28, 2.29, 2.3]}}}, "hydrogen's_vibrations_in_r²SCAN": {"moving_atoms_with_all_others_held": ["H292"], "harmonic_modes_per_cm": {"start": [840, 1294, 2996], "top": ["1225i", 832, 1569], "end": [594, 1012, 1784]}, "zero_point_energy_to_add_eV": {"barrier": {"H": -0.169, "D": -0.12}, "reverse_barrier": {"H": -0.061, "D": -0.043}, "reaction_energy": {"H": -0.108, "D": -0.076}}}, "rates": {"about": "Estimates as (kT/h) exp(−barrier/kT), with any zero-point term above, and with no entropy or tunnelling. They are for atoms that already lie as at that end, so the supply of a reactant isn't in them. A barrier under 0.15 eV has none, nor has a path with no top between its ends, or an end that is held or that lies over a dip. The isotope ratio is from the harmonic partition functions of the modes above. An error of 0.1 eV is a factor of 18 at 125 °C, and of 6 at 400 °C.", "forward at 125 °C": {"log10_per_second": {"HSE06": -27.0, "HISS": -29.8, "r²SCAN": -25.7, "r²SCAN+rVV10": -25.8, "RPBE": -24.2}, "spread_in_decades": 5.6, "rate_over_that_with_D_for_every_moving_H": 4.3}, "forward at 400 °C": {"log10_per_second": {"HSE06": -10.4, "HISS": -12.1, "r²SCAN": -9.7, "r²SCAN+rVV10": -9.8, "RPBE": -8.8}, "spread_in_decades": 3.3, "rate_over_that_with_D_for_every_moving_H": 2.4}, "reverse at 125 °C": {"log10_per_second": {"HSE06": -7.1, "HISS": -9.7, "r²SCAN": -6.8, "r²SCAN+rVV10": -6.7, "RPBE": -4.3}, "spread_in_decades": 5.4, "rate_over_that_with_D_for_every_moving_H": 1.9}, "reverse at 400 °C": {"log10_per_second": {"HSE06": 1.3, "HISS": -0.2, "r²SCAN": 1.5, "r²SCAN+rVV10": 1.5, "RPBE": 3.0}, "spread_in_decades": 3.2, "rate_over_that_with_D_for_every_moving_H": 1.6}}, "electrons_in_HSE06": {"gap of Si, eV": 1.13, "start": {"iao_charges": {"O290": -0.69, "H291": 0.44, "H292": 0.4, "Si96": 0.55, "Si95": 0.54}}, "top": {"iao_charges": {"O290": -0.77, "H291": 0.4, "H292": 0.17, "Si96": 0.89, "Si95": 0.5}}, "end": {"iao_charges": {"O290": -0.85, "H291": 0.4, "H292": -0.17, "Si96": 1.06, "Si95": 0.74}}}, "ends_in_HSE06": {"start": [{"atom": "O290", "bonds_angstrom": {"H291": 0.962, "H292": 0.993, "Hf140": 2.173}, "bond_angles_degrees": [110.0, 112.3, 112.5]}, {"atom": "H291", "bonds_angstrom": {"O290": 0.962}}, {"atom": "H292", "bonds_angstrom": {"O290": 0.993}}, {"atom": "Si96", "bonds_angstrom": {"O107": 1.68, "Si88": 2.383, "Si87": 2.437, "Si95": 2.489}, "bond_angles_degrees": [97.5, 102.9, 105.9, 111.6, 114.1, 122.8]}, {"atom": "Si95", "bonds_angstrom": {"O106": 1.66, "Si84": 2.372, "Si85": 2.405, "Si96": 2.489}, "bond_angles_degrees": [103.0, 103.4, 108.9, 110.4, 111.7, 119.4]}], "end": [{"atom": "O290", "bonds_angstrom": {"H291": 0.96, "Si96": 1.673}, "bond_angles_degrees": [117.2]}, {"atom": "H291", "bonds_angstrom": {"O290": 0.96}}, {"atom": "H292", "bonds_angstrom": {"Si95": 1.521}}, {"atom": "Si96", "bonds_angstrom": {"O107": 1.663, "O290": 1.673, "Si87": 2.433, "Si88": 2.511}, "bond_angles_degrees": [87.9, 96.8, 97.3, 97.8, 141.5, 149.0]}, {"atom": "Si95", "bonds_angstrom": {"H292": 1.521, "O106": 1.633, "Si84": 2.328, "Si85": 2.345}, "bond_angles_degrees": [87.1, 105.1, 108.6, 109.4, 118.1, 123.7]}]}, "near_atoms_in_HSE06_angstrom": {"start": {"H292": [-0.89, -0.18, 3.04], "O290": [-1.1, 0.79, 3.16], "Si95": [-0.33, -1.28, -0.82], "Si96": [1.56, 0.34, -0.7], "H291": [-0.73, 1.3, 2.43], "O106": [-0.99, -1.57, 0.67], "O107": [2.18, 0.56, 0.84], "Si84": [-2.13, -0.35, -2.05], "Si87": [0.53, 2.14, -1.98], "Si160": [-0.99, -2.57, 1.93], "Si93": [-1.36, 3.11, -0.91], "Si92": [-3.2, 1.49, -0.9], "O169": [-0.43, -1.72, 3.21], "Si79": [-0.79, 0.9, -3.54], "Si88": [3.22, -0.49, -2.2], "H104": [-1.06, 3.53, 0.49], "Si85": [0.6, -3.11, -2.08], "Si175": [3.24, 0.18, 2.04], "O220": [0.16, -3.65, 1.67], "O129": [3.64, -1.37, 1.88], "O242": [2.53, 0.45, 3.49], "Si80": [1.9, -1.84, -3.6], "O97": [3.43, -3.21, -0.47], "O236": [-2.49, -3.01, 2.35], "O201": [0.28, 2.92, 3.88], "Si71": [0.54, -0.47, -4.92], "Si282": [-0.03, -2.12, 4.75], "O101": [-3.36, -3.94, 0.23], "Si76": [-3.44, -1.76, -3.5], "O139": [-0.07, -0.65, 5.43], "Hf140": [-0.47, 1.54, 5.1], "O252": [1.38, 1.28, 5.88], "O173": [-2.25, 0.97, 5.91], "O143": [-3.14, -1.5, 5.56]}, "top, those over 0.1 Å from the start": {"H292": [0.0, 0.0, 0.0], "O290": [0.17, 1.08, 0.64], "Si95": [-0.5, -1.45, -0.87], "Si96": [1.59, 0.66, -0.52], "H291": [0.39, 0.95, 1.57], "O106": [-1.14, -1.87, 0.6], "O107": [2.59, 0.67, 0.81], "Si87": [0.51, 2.23, -2.04], "Si160": [-1.05, -2.63, 2.0], "Si88": [3.12, -0.44, -2.11], "H104": [-1.09, 3.63, 0.44], "Si175": [3.45, 0.17, 2.09], "O220": [0.09, -3.76, 1.87], "O242": [2.64, 0.45, 3.51], "O236": [-2.56, -3.05, 2.46], "O201": [0.29, 2.74, 3.86], "Hf140": [-0.41, 1.5, 5.22], "O173": [-2.26, 0.94, 5.76]}, "end, those over 0.1 Å from the start": {"H292": [0.65, -0.8, -1.07], "O290": [0.23, 0.83, 0.49], "Si95": [-0.62, -1.63, -0.99], "Si96": [1.62, 0.78, -0.44], "H291": [0.26, 0.42, 1.35], "O106": [-1.05, -1.77, 0.58], "O107": [2.7, 0.82, 0.83], "Si84": [-2.23, -0.39, -2.12], "Si87": [0.51, 2.24, -2.04], "Si88": [3.08, -0.44, -2.08], "Si85": [0.52, -3.3, -2.18], "Si175": [3.49, 0.25, 2.12], "O220": [0.1, -3.73, 1.81], "O242": [2.66, 0.49, 3.52], "O97": [3.32, -3.21, -0.48], "O201": [0.3, 2.8, 3.88], "Si76": [-3.54, -1.78, -3.54], "Hf140": [-0.39, 1.54, 5.21], "O252": [1.46, 1.29, 5.94], "O173": [-2.24, 0.97, 5.76]}}, "other_routes_in_r²SCAN": ["Its top lies 0.01 eV under the given one's, and in it Si92–O290 also forms, Si95–H292 also forms and Si95–O290 doesn't change as named."], "run_times": ["r²SCAN relaxation in our DFT code (289 atoms): 156 s on 16 vCPUs (AMD EPYC).", "r²SCAN single point with a search for lower states in our DFT code, 2 runs (288 to 289 atoms): 184 to 569 s each on 32 vCPUs (AMD EPYC, AMD EPYC 9755).", "sketches of the reaction's routes from a model of springs: 4 s on 2 vCPUs (AMD EPYC).", "searches for saddles and their ends with a learned potential, and not DFT (291 atoms): 66 s on one shared H100.", "r²SCAN single point in our DFT code, 8 runs (291 atoms): 76 to 317 s each on 16 vCPUs (AMD EPYC, AMD EPYC 9755, Intel Xeon).", "r²SCAN relaxation of a reaction's end in our DFT code, 11 runs (288 to 291 atoms): 141 to 826 s each on 16 vCPUs (AMD EPYC, Intel Xeon).", "search of the reaction's routes with the learned potential PET-MAD (291 atoms): 1,141 s on 16 vCPUs (AMD EPYC).", "r²SCAN elastic band in our DFT code, 2 runs (291 atoms): 1,724 to 1,758 s each on 32 vCPUs (AMD EPYC 9755, Intel Xeon).", "r²SCAN single point with a search for lower states in our DFT code, 3 runs (291 atoms): 20 to 28 s each on one H100.", "HSE06 relaxation in our DFT code (289 atoms): 481 s on 32 vCPUs (AMD EPYC).", "HSE06 single point with a search for lower states in our DFT code, 5 runs (288 to 291 atoms): 73 to 79 s each on one H100.", "HSE06 relaxation of a reaction's end in our DFT code, 3 runs (288 to 291 atoms): 25 to 26 s each on one H100.", "HSE06 elastic band in our DFT code (291 atoms): 201 s on one H100.", "HISS single point with a search for lower states in our DFT code, 4 runs (288 to 291 atoms): 94 to 107 s each on one H100.", "HISS single point with a search for lower states in our DFT code (289 atoms): 100 s on one H200.", "RPBE single point with a search for lower states in our DFT code, 3 runs (291 atoms): 13 to 17 s each on one H100.", "RPBE single point with a search for lower states in our DFT code, 2 runs (288 to 289 atoms): 114 to 188 s each on 32 vCPUs (AMD EPYC, AMD EPYC 9755).", "r²SCAN+rVV10 single point with a search for lower states in our DFT code, 3 runs (291 atoms): 15 to 21 s each on one H100.", "r²SCAN+rVV10 single point with a search for lower states in our DFT code, 2 runs (288 to 289 atoms): 104 to 229 s each on 32 vCPUs (AMD EPYC, Intel Xeon).", "r²SCAN displacements of hydrogen in our DFT code, 3 runs (291 atoms): 269 to 637 s each on 16 vCPUs (AMD EPYC, Intel Xeon)."]}